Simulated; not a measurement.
{"formula": "Ca2InSi2", "space_group": "Cmmm", "property": "orbital make-up of the electronic states", "method": {"name": "r²SCAN, with Löwdin's projections of the states", "program": "our DFT code", "known_error": "In our tests on 61 crystals, our DFT code and VASP agreed within 0.05 eV on a centre and 1 point on a share nine times in ten, but another choice of orbitals often changes a share by 10 to 60% of itself, and typically moves a centre by 0.1 eV, or by 0.3 for an early metal's d and 0.7 for a metal's p."}, "notes": ["Our DFT code projects the states on free atoms' orbitals, made orthogonal by Löwdin's method, and our own script averages over energy, so counts and shares are approximate.", "A shell's centre is the mean energy of the middle 80% of its filled states, over all its element's atoms, and its marks are the means around their 10% and 90% points. Its count includes its share of the bonds, so a formally empty shell has one too.", "Energies are from the Fermi level, and states are counted down to −17 eV. A shell may have gaps between its marks, so its centre is a mean and needn't be a level. Weight in a distant band can pull a mark far out, and the centre too.", "Densities of states are of both spins, and are converged to about 5%, except beside narrow peaks and in dips. Those at the Fermi level are averaged over about 0.1 eV, so beside a steep edge they take in its tail.", "The rest of the states lies in shells that aren't named, such as most elements' outer s, or in no orbital, as between the atoms. Most metals' empty p shells aren't projected on, so their neighbours' counts and shares take in part of that weight.", "The empty d shell of Ca is projected on for the shares, and not for the counts.", "The d shell of Ca is wide enough to take in part of the neighbours' states, so its weight at the Fermi level can be too high.", "These states are calculated without spin–orbit coupling, which would split In 5p."], "values": {"filled_shells": {"In 5s": {"electrons_per_atom": 1.5, "centre_eV": -5.18, "lower_mark_eV": -7.3, "upper_mark_eV": -1.4}, "In 5p": {"electrons_per_atom": 2.5, "centre_eV": -2.01, "lower_mark_eV": -5.8, "upper_mark_eV": -0.4}, "Si 3p": {"electrons_per_atom": 3.4, "centre_eV": -3.15, "lower_mark_eV": -7.2, "upper_mark_eV": -0.8}}, "states_at_the_fermi_level_per_eV_per_atom": 0.35, "mean_states_per_eV_per_atom_in_ranges_from_the_fermi_level": {"−1.5 to 0 eV": 0.43, "−0.3 to 0 eV": 0.36, "0 to 0.3 eV": 0.36, "0 to 1.5 eV": 0.39}, "shares_at_the_fermi_level_percent": {"Ca 3d": 34, "Si 3p": 29, "In 5p": 22, "In 5s": 6, "the rest": 9}, "states_at_the_fermi_level_per_eV_per_atom_of_its_element": {"Ca 3d": 0.3, "In 5s": 0.099, "In 5p": 0.39, "Si 3p": 0.25}}, "structure": {"cell": {"a": 3.817, "b": 14.468, "c": 4.343}, "sites": [["Ca", "4i", 0, 0.1327, 0], ["In", "2c", 0.5, 0, 0.5], ["Si", "4j", 0, 0.2979, 0.5]], "relaxed_in": "r²SCAN", "starting_structure": "a calculated one from the Alexandria database"}, "ground_state": {"method": "r²SCAN", "program": "our DFT code", "energy_above_hull_meV_per_atom": 51, "magnetic_order": "none"}, "notes_on_the_results": {"notes": ["Within 1.5 eV of the Fermi level the density of states, per eV and atom and averaged over about 0.1 eV, is highest (0.55) at the upper end of that range. Within 1.5 eV of the Fermi level it is lowest (0.35) at the Fermi level."]}, "run_times": {"this_property": ["Our DFT code, r²SCAN single point with density of states, 2 runs (5 atoms, 800 k-points, 4,860-point k-mesh for the density of states): 12 to 23 s each on 16 vCPUs (AMD EPYC).", "Of these, the runs added for the analysis of the shells (methods run: r²SCAN) used 3.2 vCPU-minutes.", "Of these, the runs added for the analysis of the Fermi level (methods run: r²SCAN) used 6.1 vCPU-minutes.", "A calculation may also rest on runs that weren't added for it."]}}